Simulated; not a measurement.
{"formula": "Ti4NiAl11", "space_group": "P4mm", "property": "magnetic moments under pressure", "method": {"name": "r²SCAN, from cells of slightly less and more volume with the shape and atoms relaxed, at 0 K", "program": "dft", "known_error": "In our tests of r²SCAN on three strongly magnetic metals, the net moment's fall with pressure was within 12% of the measured one in two of them, but three times too small in YFe₂, and in 29 crystals whose d ln m/d ln V was 1 or more, another meta-GGA found no magnetic order in half, and typically differed by a factor of two in the rest."}, "notes": ["The remaining notes are on the crystal's structure and ground state.", "r²SCAN can give a metal moments that are too large, or that the real one lacks, and can choose the wrong order."], "caution": "The crystal's structure or ground state is in some doubt; see the notes after the results.", "values": {"log_moment_slope_with_log_volume": 1.19, "hydrostatic_bulk_modulus_GPa": 119}, "structure": {"cell": {"a": 3.879, "c": 16.181}, "sites": [["Ti", "1a", 0, 0, 0], ["Ti", "1a", 0, 0, 0.2404], ["Ti", "1b", 0.5, 0.5, 0.4984], ["Ti", "1b", 0.5, 0.5, 0.7315], ["Ni", "1a", 0, 0, 0.4951], ["Al", "1a", 0, 0, 0.7396], ["Al", "1b", 0.5, 0.5, 0.2534], ["Al", "1b", 0.5, 0.5, 0.9939], ["Al", "2c", 0.5, 0, 0.1213], ["Al", "2c", 0.5, 0, 0.3793], ["Al", "2c", 0.5, 0, 0.6095], ["Al", "2c", 0.5, 0, 0.8659]], "relaxed_in": "r²SCAN", "starting_structure": "a calculated one from the Materials Project"}, "ground_state": {"method": "r²SCAN", "program": "dft", "energy_above_hull_meV_per_atom": 58, "magnetic_order": "antiferromagnetic", "kind_of_order_is_decided_in_this_method": false}, "notes_on_the_results": {"notes": ["With 2% less and more volume (steps of 0.02 in ln V), and the shape and atoms relaxed, in the same magnetic order, the pressure changes by +2.48 and −2.28 GPa, which is a bulk modulus of 119 GPa. Each 1% of volume changes a by 0.33% and c by 0.34%.", "The integral of the spin density's size, which is 0.13 μB per atom, changes by −2.25% when squeezed and by +2.49% when stretched, so d ln m/d ln V is 1.19.", "The remaining notes are on the crystal's structure and ground state.", "The magnetic order is undecided, since the lowest states are too close to rank with confidence."]}, "run_times": {"this_property": ["r²SCAN relaxation in a fixed cell, 5 runs (32 atoms, 196 k-points, spin-polarised): from 58 s (1 step) to 3.0 min (4 steps) on 16 vCPUs (Intel Xeon), summing to 11 min."]}}